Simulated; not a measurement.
{"formula": "C15H18ClNO", "space_group": "P2_1", "property": "electric field gradients and quadrupole couplings", "method": {"name": "r²SCAN+rVV10", "program": "dft", "known_error": "In our tests on 74 crystals, 83 quadrupole couplings of various elements lay typically 10% from the measured ones, and within 25% four times in five, though small ones can be far off."}, "notes": ["The gradients are for atoms at rest. Vzz is the tensor's principal value of largest size. A coupling is the size of eQVzz/h, for the isotope's tabulated quadrupole moment Q (Stone, IAEA, INDC(NDS)-0833, 2021). A site's number counts its element's sites in the structure's order.", "Our tests had no ²H, and no ¹⁴N in a molecule. Where water or a CH₃, NH₃ or NH₄ group turns, a measured coupling is an average, and can be far smaller.", "The remaining notes are on the crystal's structure and ground state.", "In a crystal of molecules, the gap in r²SCAN+rVV10 was typically 35 to 45% narrower than by G₀W₀ in our tests."], "caution": "Some of these results are doubtful; see the notes after them.", "values": {"sites": {"C1": {"Vzz_1e21_V_per_m2": 2.87, "asymmetry": 0.16}, "C2": {"Vzz_1e21_V_per_m2": 2.95, "asymmetry": 0.17}, "C3": {"Vzz_1e21_V_per_m2": 2.95, "asymmetry": 0.11}, "C4": {"Vzz_1e21_V_per_m2": 3.17, "asymmetry": 0.0}, "C5": {"Vzz_1e21_V_per_m2": 0.62, "asymmetry": 0.67}, "C6": {"Vzz_1e21_V_per_m2": 2.78, "asymmetry": 0.3}, "C7": {"Vzz_1e21_V_per_m2": 4.46, "asymmetry": 0.21}, "C8": {"Vzz_1e21_V_per_m2": 2.75, "asymmetry": 0.42}, "C9": {"Vzz_1e21_V_per_m2": 2.93, "asymmetry": 0.2}, "C10": {"Vzz_1e21_V_per_m2": 3.09, "asymmetry": 0.49}, "C11": {"Vzz_1e21_V_per_m2": -2.76, "asymmetry": 0.54}, "C12": {"Vzz_1e21_V_per_m2": -0.44, "asymmetry": 0.34}, "C13": {"Vzz_1e21_V_per_m2": 3.3, "asymmetry": 0.41}, "C14": {"Vzz_1e21_V_per_m2": 0.49, "asymmetry": 0.98}, "C15": {"Vzz_1e21_V_per_m2": 0.61, "asymmetry": 0.9}, "H1": {"Vzz_1e21_V_per_m2": 2.89, "asymmetry": 0.06, "isotope": "2H", "quadrupole_coupling_size_MHz": 0.199, "highest_NQR_line_MHz": 0.152}, "H2": {"Vzz_1e21_V_per_m2": 2.8, "asymmetry": 0.05, "isotope": "2H", "quadrupole_coupling_size_MHz": 0.194, "highest_NQR_line_MHz": 0.148}, "H3": {"Vzz_1e21_V_per_m2": 2.83, "asymmetry": 0.05, "isotope": "2H", "quadrupole_coupling_size_MHz": 0.196, "highest_NQR_line_MHz": 0.149}, "H4": {"Vzz_1e21_V_per_m2": 2.78, "asymmetry": 0.03, "isotope": "2H", "quadrupole_coupling_size_MHz": 0.192, "highest_NQR_line_MHz": 0.146}, "H5": {"Vzz_1e21_V_per_m2": 2.69, "asymmetry": 0.05, "isotope": "2H", "quadrupole_coupling_size_MHz": 0.186, "highest_NQR_line_MHz": 0.142}, "H6": {"Vzz_1e21_V_per_m2": 2.88, "asymmetry": 0.06, "isotope": "2H", "quadrupole_coupling_size_MHz": 0.199, "highest_NQR_line_MHz": 0.152}, "H7": {"Vzz_1e21_V_per_m2": 2.77, "asymmetry": 0.06, "isotope": "2H", "quadrupole_coupling_size_MHz": 0.191, "highest_NQR_line_MHz": 0.146}, "H8": {"Vzz_1e21_V_per_m2": 2.68, "asymmetry": 0.02, "isotope": "2H", "quadrupole_coupling_size_MHz": 0.185, "highest_NQR_line_MHz": 0.14}, "H9": {"Vzz_1e21_V_per_m2": 2.79, "asymmetry": 0.06, "isotope": "2H", "quadrupole_coupling_size_MHz": 0.193, "highest_NQR_line_MHz": 0.147}, "H10": {"Vzz_1e21_V_per_m2": 2.77, "asymmetry": 0.02, "isotope": "2H", "quadrupole_coupling_size_MHz": 0.191, "highest_NQR_line_MHz": 0.144}, "H11": {"Vzz_1e21_V_per_m2": 2.91, "asymmetry": 0.07, "isotope": "2H", "quadrupole_coupling_size_MHz": 0.201, "highest_NQR_line_MHz": 0.154}, "H12": {"Vzz_1e21_V_per_m2": 2.72, "asymmetry": 0.02, "isotope": "2H", "quadrupole_coupling_size_MHz": 0.188, "highest_NQR_line_MHz": 0.142}, "H13": {"Vzz_1e21_V_per_m2": 2.72, "asymmetry": 0.06, "isotope": "2H", "quadrupole_coupling_size_MHz": 0.188, "highest_NQR_line_MHz": 0.144}, "H14": {"Vzz_1e21_V_per_m2": 2.8, "asymmetry": 0.03, "isotope": "2H", "quadrupole_coupling_size_MHz": 0.193, "highest_NQR_line_MHz": 0.146}, "H15": {"Vzz_1e21_V_per_m2": 2.65, "asymmetry": 0.04, "isotope": "2H", "quadrupole_coupling_size_MHz": 0.183, "highest_NQR_line_MHz": 0.139}, "H16": {"Vzz_1e21_V_per_m2": 2.69, "asymmetry": 0.03, "isotope": "2H", "quadrupole_coupling_size_MHz": 0.186, "highest_NQR_line_MHz": 0.141}, "H17": {"Vzz_1e21_V_per_m2": 2.63, "asymmetry": 0.06, "isotope": "2H", "quadrupole_coupling_size_MHz": 0.181, "highest_NQR_line_MHz": 0.139}, "H18": {"Vzz_1e21_V_per_m2": 2.71, "asymmetry": 0.01, "isotope": "2H", "quadrupole_coupling_size_MHz": 0.187, "highest_NQR_line_MHz": 0.141}, "O": {"Vzz_1e21_V_per_m2": -14.5, "asymmetry": 0.29, "isotope": "17O", "quadrupole_coupling_size_MHz": 9.0, "highest_NQR_line_MHz": 2.66}, "N": {"Vzz_1e21_V_per_m2": -8.54, "asymmetry": 0.03, "isotope": "14N", "quadrupole_coupling_size_MHz": 4.22, "highest_NQR_line_MHz": 3.19}, "Cl": {"Vzz_1e21_V_per_m2": 36.6, "asymmetry": 0.03, "Vzz_axis": "towards a neighbouring C", "isotope": "35Cl", "quadrupole_coupling_size_MHz": 72.3, "highest_NQR_line_MHz": 36.2}}}, "structure": {"cell": {"a": 8.491, "b": 8.92, "c": 9.264, "beta": 113.71}, "sites": [["C", "2a", 0.005, -0.0098, 0.3771], ["C", "2a", 0.0214, 0.1445, 0.4016], ["C", "2a", 0.1027, 0.7406, 0.6993], ["C", "2a", 0.1361, 0.4322, 0.7485], ["C", "2a", 0.1747, 0.6315, 0.3167], ["C", "2a", 0.1802, 0.7212, 0.1823], ["C", "2a", 0.2065, 0.0677, 0.1417], ["C", "2a", 0.2458, 0.6833, 0.8242], ["C", "2a", 0.2609, 0.529, 0.8482], ["C", "2a", 0.2601, 0, 0.018], ["C", "2a", 0.327, 0.7671, 0.1759], ["C", "2a", 0.3459, 0.6357, 0.4599], ["C", "2a", 0.3802, 0.7875, 0.9328], ["C", "2a", 0.493, 0.6052, 0.4095], ["C", "2a", 0.502, 0.7272, 0.2973], ["H", "2a", 0.1038, 0.9156, 0.4543], ["H", "2a", 0.0588, 0.7523, 0.0876], ["H", "2a", 0.0894, 0.861, 0.683], ["H", "2a", 0.0702, 0.6716, 0.3469], ["H", "2a", 0.0679, 0.0564, 0.1059], ["H", "2a", 0.1314, 0.1903, 0.4993], ["H", "2a", 0.1495, 0.3126, 0.7717], ["H", "2a", 0.1398, 0.5153, 0.278], ["H", "2a", 0.2713, 0.0164, 0.2568], ["H", "2a", 0.3445, 0.5554, 0.5486], ["H", "2a", 0.3707, 0.4844, 0.9467], ["H", "2a", 0.3643, 0.7467, 0.5155], ["H", "2a", 0.4059, 0.8775, 0.8658], ["H", "2a", 0.3839, 0.0995, 0.4887], ["H", "2a", 0.4143, 0.1917, 0.7606], ["H", "2a", 0.4382, 0.329, 0.6363], ["H", "2a", 0.4997, 0.7273, 0.9976], ["H", "2a", 0.4727, 0.496, 0.3502], ["O", "2a", 0.247, 0.0708, 0.8998], ["N", "2a", 0.3244, 0.8586, 0.0478], ["Cl", "2a", 0.2542, 0.2638, 0.1634]], "relaxed_in": "r²SCAN+rVV10", "starting_structure": "a measured one from the Crystallography Open Database"}, "ground_state": {"method": "r²SCAN+rVV10", "program": "dft", "energy_above_hull_meV_per_atom": 185, "magnetic_order": "none"}, "notes_on_the_results": {"notes": ["Among the atoms of Cl, Vzz lies along 2 different directions.", "By Löwdin's projections, Cl's p orbital along the axis of Vzz holds 1.27 electrons, and the two across it 1.96 each on average. These counts move charge from anions to cations, so they compare only between sites with like neighbours, and to about 0.03 electron. In our tests such counts followed large changes of a gradient, but not always those of about 10%.", "Where the asymmetry is near 1, Vzz's sign and axis say little.", "The remaining notes are on the crystal's structure and ground state.", "Its volume ends 8% smaller than in the measured structure from which it began. The calculation leaves out thermal and zero-point expansion."]}, "run_times": {"this_property": ["r²SCAN+rVV10 single point with electric field gradients (72 atoms, 72 k-points): 43 s on 16 vCPUs (Intel Xeon).", "r²SCAN+rVV10 single point (72 atoms, 72 k-points): 57 s on 16 vCPUs (Intel Xeon).", "Together these used 27 vCPU-minutes."]}}